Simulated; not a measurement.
{"series": "Selective deposition: AsH₃ [arsine], with no inhibitor, on two surfaces. The first is each member in turn, and the second is amorphous SiO₂ with 4.1 OH per nm²", "what_changes": "the first surface", "about": "These values are gathered from the members' own records, and the series may have further members that aren't given here. A pair of members is compared in the methods that have both. The methods disagree on it if two put it in opposite orders, each by more than any stated margin, and it's otherwise too close to tell if one is within that margin. Signs are counted likewise. A percentage is null where the mean size is within the margin. Agreement between methods doesn't show that they're right.", "quantities": [{"quantity": "the precursor's binding energy on the first clean surface less that on the second, in eV, which is negative where the first binds it more strongly", "methods_and_checks": ["Plane-wave PAW DFT, on periodic slabs. Learned potentials quenched any glass and proposed the poses and paths, and r²SCAN+rVV10 refined the lowest, so it gives the structures, bond lengths and charges. The other functionals' energies are single points on those structures, with hybrids only where the slab has a gap. A lower pose or path may exist, and only a few sorts of first reaction were searched. This method's transition states missed our check against measurements: r²SCAN+rVV10 put 18 of 19, mostly of small molecules on silicon and metals, lower against the gas than experiments do, and was off by 0.38 eV on average (76% of their mean size, or 3.7 decades in a rate at 250 °C), and rev-vdW-DF2 by 0.30 eV (59%). A second check judged r²SCAN+rVV10's mean errors by pass marks that we fixed beforehand. Its measurements are mostly of small molecules, and its desorptions mostly of weakly bound ones, near 200 K. The 55 free-energy barriers to desorption from metals were 22% off, mostly too high, which passes, but is no better than guessing one value for all (rev-vdW-DF2 was 30% off, mostly too low, and misses). Without Au and Ag r²SCAN+rVV10's error is 32%, which would miss. The 31 on bare oxides and graphite were 18% off, which passes (rev-vdW-DF2 was 29% off, and misses). The 20 prefactors of desorption were 1.5 decades off, mostly too high, which only just passes, but is no better than guessing one value for all. The 16 free-energy barriers to a first reaction on metals were 26% off, mostly too low, which misses (rev-vdW-DF2 was 26% off, mostly too low, and misses). The 14 free-energy barriers to a layer's decomposition on metals were 51% off, mostly too high, which misses, and is no better than guessing one value for all (rev-vdW-DF2 was 50% off, and misses). The worst was four times too high, in a perfect layer that left its fragments no free site, and 3 more layers gave no value. The 10 chances that a precursor reacts at a collision were 4.2 decades off, too high in 8, which misses, and is no better than guessing one value for all (rev-vdW-DF2 was 4.0 decades off, too high in 8, and misses). About half of those references are our estimates from the dose that saturates a face, whereas the calculation is for its best site. The 12 chances that H₂ or CH₄ reacts at a collision with a metal were 1.6 decades off, too high in 12, which passes (rev-vdW-DF2 was 1.0 decades off, too high in 10, and passes). The 43 full layers' densities were 27% off, which misses. On metals the outcome was right for 42 of 43 molecules that react on heating, and 18 of 27 that leave whole, which misses. Another 5 of its slowest cases hadn't ended. No rate was checked for a precursor of Mo, Ru or Hf, on a native oxide, or for any precursor on a layer. These are calculated steps on ideal slabs, and no forecast of whether or where a film grows, even where the methods agree. A rule that we built on such steps called 22 of 50 published cases of selective deposition rightly (44%), where always saying “no selectivity” gets 25."], "members": [{"member": "Ge(100)-(2×1), with one H on each dimer atom", "note": "Our H-terminated Ge(100) is taken to keep all its H, but a dimer's loss of H₂ costs only 1.3 eV on average in r²SCAN+rVV10. So a hot face has some bare dimers, whose reactions are left out, and can outweigh those that are given.", "r²SCAN+rVV10": 0.2, "rev-vdW-DF2": 0.21, "optB88-vdW": 0.24, "HSE06-D3(BJ)": 0.17, "ωB97M-V": 0.12}, {"member": "Si(100)-(2×1), with one Cl on each dimer atom", "r²SCAN+rVV10": 0.28, "rev-vdW-DF2": 0.27, "optB88-vdW": 0.3, "HSE06-D3(BJ)": 0.33, "ωB97M-V": 0.26}, {"member": "Si(100)-(2×1), with one H on each dimer atom", "note": "Our H-terminated Si(100) is taken to keep all its H, but a dimer's loss of H₂ costs only 2.2 eV on average in r²SCAN+rVV10. So a hot face has some bare dimers, whose reactions are left out, and can outweigh those that are given.", "r²SCAN+rVV10": 0.22, "rev-vdW-DF2": 0.2, "optB88-vdW": 0.23, "HSE06-D3(BJ)": 0.21, "ωB97M-V": 0.15}, {"member": "Si(110), with one H on each top Si atom", "r²SCAN+rVV10": 0.28, "rev-vdW-DF2": 0.25, "optB88-vdW": 0.29, "HSE06-D3(BJ)": 0.31, "ωB97M-V": 0.24}, {"member": "Si₀.₅Ge₀.₅(100)-(2×1), with one Cl on each dimer atom", "r²SCAN+rVV10": 0.27, "rev-vdW-DF2": 0.26, "optB88-vdW": 0.3, "HSE06-D3(BJ)": 0.33, "ωB97M-V": 0.25}, {"member": "Si₀.₅Ge₀.₅(100)-(2×1), with one H on each dimer atom", "note": "Our H-terminated SiGe(100) is taken to keep all its H, but a dimer's loss of H₂ costs only 1.7 eV on average in r²SCAN+rVV10. So a hot face has some bare dimers, whose reactions are left out, and can outweigh those that are given.", "r²SCAN+rVV10": 0.2, "rev-vdW-DF2": 0.19, "optB88-vdW": 0.22, "HSE06-D3(BJ)": 0.17, "ωB97M-V": 0.12}, {"member": "bare Ge(100), with buckled dimers (p(2×2))", "note": "Its binding on bare Ge has these doubts. Scissions were searched for within a row of dimers. One across the trough between two rows is given only if a pose fell that way, and its top might be lower, as one molecule's was by 0.25 eV.", "r²SCAN+rVV10": -0.4, "rev-vdW-DF2": -0.22, "optB88-vdW": -0.15, "HSE06-D3(BJ)": -0.44}, {"member": "bare Si(100), with buckled dimers (p(2×2))", "note": "Its binding on bare Si has these doubts. Scissions were searched for within a row of dimers. One across the trough between two rows is given only if a pose fell that way, and its top might be lower, as one molecule's was by 0.25 eV.", "r²SCAN+rVV10": -0.58, "rev-vdW-DF2": -0.45, "optB88-vdW": -0.38, "HSE06-D3(BJ)": -0.66}, {"member": "bare Si₀.₅Ge₀.₅(100), with buckled dimers (p(2×2))", "note": "Its binding on bare SiGe has these doubts. Scissions were searched for within a row of dimers. One across the trough between two rows is given only if a pose fell that way, and its top might be lower, as one molecule's was by 0.25 eV.", "r²SCAN+rVV10": -0.56, "rev-vdW-DF2": -0.36, "optB88-vdW": -0.3, "HSE06-D3(BJ)": -0.62}], "agreement": {"margin": 0.05, "all methods": {"on_each_member's_sign": {"agree": 9, "disagree": 0}, "on_each_pair's_order": {"agree": 25, "disagree": 0, "too_close_to_tell": 11}}, "rev-vdW-DF2 against r²SCAN+rVV10": {"on_each_member's_sign": {"agree": 9, "disagree": 0}, "on_each_pair's_order": {"agree": 25, "disagree": 0, "too_close_to_tell": 11}, "mean_difference": 0.0489, "mean_absolute_difference_as_percent_of_the_mean_size": 20.1, "mean_absolute_difference_in_changes_between_members_as_percent_of_their_mean_size": 24.9}, "optB88-vdW against r²SCAN+rVV10": {"on_each_member's_sign": {"agree": 9, "disagree": 0}, "on_each_pair's_order": {"agree": 27, "disagree": 0, "too_close_to_tell": 9}, "mean_difference": 0.0933, "mean_absolute_difference_as_percent_of_the_mean_size": 28.1, "mean_absolute_difference_in_changes_between_members_as_percent_of_their_mean_size": 28.7}, "HSE06-D3(BJ) against r²SCAN+rVV10": {"on_each_member's_sign": {"agree": 9, "disagree": 0}, "on_each_pair's_order": {"agree": 28, "disagree": 0, "too_close_to_tell": 8}, "mean_difference": -0.0122, "mean_absolute_difference_as_percent_of_the_mean_size": 13.0, "mean_absolute_difference_in_changes_between_members_as_percent_of_their_mean_size": 14.3}, "ωB97M-V against r²SCAN+rVV10": {"on_each_member's_sign": {"agree": 6, "disagree": 0}, "on_each_pair's_order": {"agree": 8, "disagree": 0, "too_close_to_tell": 7}, "mean_difference": -0.0517, "mean_absolute_difference_as_percent_of_the_mean_size": 21.4, "mean_absolute_difference_in_changes_between_members_as_percent_of_their_mean_size": null}}}]}